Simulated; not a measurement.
{"formula": "Pd5PtAs", "space_group": "P4/mmm", "property": "optical response and colour of a metal", "method": {"name": "r²SCAN", "program": "dft", "known_error": "In our tests on 21 metals, its reflectance near 633 nm missed the measured one by 4 percentage points in the median, but by 19 to 28 in copper, TiN and AuAl₂, and in an earlier test by 38 in VN."}, "notes": ["The spectrum is that of independent particles, without local fields or spin–orbit coupling. The free electrons' damping isn't calculated, but taken as 0.1 eV. The transitions between bands are smeared by 0.1 eV, and their lifetimes, which would smooth peaks and dips, are left out.", "A reflectance is a flat surface's at normal incidence, and the colour is that of its mirror reflection in daylight. They and ε are means over polarisations. The film is free-standing and has that mean ε, and the sunlight is AM1.5G. The sphere is far smaller than the wavelength, and a value for a range is a mean over photon energy.", "The lowest plasmon is taken as the first energy at which ε₁ rises through zero with an ε₂ under 2, or under 5 if that zero is sharp. The strongest peak of energy loss can lie far higher. Over 8 eV ε₁ often grazes zero, so the plasmon can be many eV wide, and another zero could have counted. Its energy hasn't been tested against measurement."], "values": {"unscreened_plasma_energy_of_free_electrons_eV": 5.11, "least_unscreened_plasma_energy_over_polarisations_eV": 4.41, "polarisation_of_plasmon_and_onset": "across c", "lowest_plasmon_eV": 21.66, "interband_onset_eV": null, "reflectance_percent": {"450 nm": 55, "550 nm": 57, "633 nm": 60, "650 nm": 61}, "permittivity_at_633_nm": {"ε1": -6.5, "ε2": 19}, "interband_ε2": {"0.5 eV": 90, "0.75 eV": 61, "1 eV": 41, "1.25 eV": 27, "1.5 eV": 23, "2 eV": 18, "3 eV": 14, "5 eV": 5.1}, "plasmonic_quality_−ε1/ε2_at_633_nm": 0.34, "colour_CIELAB": {"L*": 81, "a*": 2, "b*": 3, "C*": 3}, "sunlight_absorbed_by_an_opaque_piece_percent": 34, "daylight_through_a_10_nm_film_percent": 25, "width_of_hyperbolic_range_eV": 0.0, "absorption_of_a_small_sphere_in_water_um2_per_um3": {"400 to 700 nm": 17, "700 to 1350 nm": 4.6}, "mean_interband_ε2_from_800_to_2500_nm": 45}, "structure": {"cell": {"a": 3.946, "c": 7.032}, "sites": [["Pd", "1a", 0, 0, 0], ["Pd", "4i", 0, 0.5, 0.2869], ["Pt", "1c", 0.5, 0.5, 0], ["As", "1d", 0.5, 0.5, 0.5]], "relaxed_in": "r²SCAN", "starting_structure": "a calculated one from the Alexandria database"}, "ground_state": {"method": "r²SCAN", "program": "dft", "energy_above_hull_meV_per_atom": 17, "magnetic_order": "none"}, "notes_on_the_results": {"notes": ["The free electrons' plasma energy is 5.11 eV (5.4 across c and 4.4 along c). The plasmon is given for light polarised across c, where the crystal conducts best. That polarisation's ε₁ first rises through zero at 7.43 eV, but with an ε₂ of 3.1 that is too damped to count as a plasmon. With such a loss a zero counts only if its width is under a fifth of its energy, and this one's width is 5.02 eV. The lowest zero that is sharp, or has little loss, is the plasmon at 21.66 eV.", "For light polarised across c, the ε₂ of the transitions between bands is already over 1 at 0.3 eV, the lowest energy that is looked at, so no onset is given. A clear window, in which it stays under 1 just above the plasmon, is looked for only where the plasmon lies under 5 eV.", "At 633 nm, depending on the polarisation, it reflects 63% across c and 56% along c, a contrast of 7 points.", "The absorption of a small sphere of it in water has no strong, clear peak between 0.5 and 5 eV, but rises to 94 μm² per μm³ by 5 eV. The sphere's plasmon needs ε₁ near −3.5 and a small ε₂.", "From 7.43 eV to 7.56 eV, ε₁ is negative for one polarisation and positive for another, and that is the widest of several such stretches. But to count as hyperbolic it has to be larger in size than ε₂ in both, and no such range is 0.05 eV wide. Within that stretch it comes nearest at 7.48 eV, where ε is 0.06 + 3.1i across c and −0.02 + 3.6i along c."]}, "run_times": {"this_property": ["r²SCAN single point with independent-particle optics (7 atoms, 512 k-points, 127 bands, k·p interpolation between the k-points): 84 s on 4 vCPUs (AMD EPYC)."]}}